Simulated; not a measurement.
{"material": "amorphous Si₂₃Ga₈Te₆₉", "family": "selector and phase-change alloys", "design": {"base": "Te", "second": "Si", "second_percent": 23, "third": "Ga", "third_percent": 8, "fourth": null, "fourth_percent": 0}, "nominal_atomic_percent": {"Ga": 8.0, "Si": 23.0, "Te": 69.0}, "method": "One cell of this glass, which learned potentials quenched from the melt and DFT then relaxed. One cell's values scatter about the glass's. The melts were cooled under a load, which was chosen to bring six trial glasses near their measured densities. So fast a quench leaves more disorder than a real glass has, and the composition may really crystallise or unmix. VASP then calculated the cells in r²SCAN+rVV10 at one k-point, without spin. A cell counts as relaxed if no force is over 0.15 eV/Å. A learned potential proposes how the ions follow a strain or a field, and directions in which it slides are pinned. That can leave one cell's modulus a fifth too high. The moduli are Voigt's averages, an upper bound. Neighbours are counted within 0.4 Å of the sum of their covalent radii but not across four-membered rings, and their means are over the atoms. The mean bond length averages each kind of bond's median. The formation energy is from the elements' crystals and molecules, whose runs had their own cutoff and k-meshes, with no correction. The electrons' responses are plain r²SCAN's. The spectrum is of independent electrons on a finer mesh, with the empty bands raised by HSE06's shift. Tauc's line is fitted where α is 100,000 to 400,000 per cm. The index is at 1550 nm, from that spectrum alone. The index leaves out the defects' absorption, below the Tauc gap or under 0.25 eV in r²SCAN. A nearly gapless cell's index can be a fifth from the others'.", "check_against_measurements": {"summary": "Against measurements on chalcogenide films and glasses, this method's mean error, and its root-mean-square error in a change, were: density 3% low and 4% (32 cases, and 1 with no value); Young's modulus 14% low and 20% (32 cases); index 7% high and 11% (18 cases); dielectric constant κ 4% high and 24% (8 cases, and 2 with no value); Tauc gap 22% low and 29% (27 cases). Over amorphous materials of all sorts, they were 1% high and 2% for 50 bond lengths, and 1% high and 13% for 53 coordination numbers. Between like materials the Tauc gap did no better than predicting no change. There were too few cases to judge dielectric constant κ. No formation energy or thermal conductivity was compared.", "properties": {"density": {"bar": "met", "least_change_taken_as_resolved": "10%"}, "Young's modulus": {"bar": "missed, with an error in a change of 20%, against a bar of 13% and 44% for predicting no change", "least_change_taken_as_resolved": "22%"}, "refractive index": {"bar": "missed, with an error in a change of 11%, against a bar of 3.5% and 22% for predicting no change", "least_change_taken_as_resolved": "13%"}, "mean bond length": {"bar": "missed, with an error in a change of 2.7% among films, against a bar of 2% and 22% for predicting no change", "least_change_taken_as_resolved": "4%"}, "mean coordination number": {"bar": "missed, with an error in a change of 13% (15% among films), against a bar of 10% and 69% for predicting no change", "least_change_taken_as_resolved": "17%"}}, "failed": {"Tauc gap, between like materials": "an error in a change of 29%, against a bar of 9% and 24% for predicting no change"}}, "atoms_in_the_cell": {"Ga": 8, "Si": 23, "Te": 69}, "density_g_per_cm3": 4.706, "youngs_modulus_gpa": 21.127, "mean_coordination": 2.74, "mean_bond_length_angstrom": 2.594, "formation_energy_ev_per_atom": -0.032, "bulk_modulus_gpa": 14.959, "shear_modulus_gpa": 8.353, "failures": [], "structure_from_the_learned_potential": {"cubic_cell_side_angstrom": 15.199, "positions_angstrom": {"Ga": [[10.772, 2.537, 5.836], [13.077, 1.364, 2.559], [4.327, 6.272, 6.038], [13.237, 12.101, 9.413], [9.438, 12.071, 0.054], [2.128, 7.949, 3.076], [1.248, 0.71, 1.342], [1.948, 9.101, 11.92]], "Si": [[0.735, 4.877, 10.293], [8.851, 0.636, 8.266], [13.557, 1.242, 13.73], [4.893, 1.344, 0.043], [11.255, 4.661, 2.718], [6.858, 11.677, 2.012], [8.844, 6.852, 10.087], [2.6, 4.846, 6.902], [7.916, 8.986, 9.584], [6.98, 0.154, 10.948], [12.254, 10.018, 1.941], [10.814, 14.634, 7.745], [0.522, 8.818, 0.174], [1.687, 6.812, 12.55], [10.67, 6.689, 1.596], [3.786, 13.716, 5.952], [7.89, 6.21, 13.621], [11.215, 9.027, 8.271], [12.522, 11.616, 5.705], [3.226, 1.698, 6.48], [13.838, 8.342, 1.482], [5.845, 9.259, 11.777], [4.301, 10.637, 4.9]], "Te": [[12.112, 3.326, 13.449], [7.099, 5.037, 9.863], [12.567, 14.986, 0.398], [3.015, 5.033, 11.366], [11.442, 5.003, 5.194], [6.926, 14.25, 8.688], [9.079, 12.723, 2.558], [12.849, 15.027, 11.739], [14.294, 12.687, 7.103], [8.992, 10.102, 7.646], [11.707, 10.853, 14.819], [10.618, 1.059, 3.583], [3.726, 15.193, 13.393], [4.135, 12.56, 10.68], [5.971, 9.671, 3.306], [5.592, 7.364, 13.422], [13.328, 3.764, 1.601], [12.5, 1.259, 7.319], [3.411, 2.081, 1.908], [7.845, 5.639, 4.745], [15.01, 2.514, 10.382], [12.467, 6.926, 15.055], [14.977, 13.292, 11.031], [10.888, 13.147, 9.729], [14.408, 12.874, 14.99], [1.333, 6.386, 15.032], [14.826, 7.188, 3.486], [4.875, 1.498, 11.254], [2.204, 14.852, 7.563], [1.676, 9.083, 9.332], [15.187, 0.339, 3.608], [10.805, 6.517, 8.553], [6.73, 6.643, 7.153], [8.011, 10.473, 11.625], [12.42, 3.37, 10.663], [7.334, 10.526, 15.05], [5.223, 4.902, 3.935], [3.71, 6.185, 1.885], [15.13, 10.108, 13.288], [5.399, 8.784, 9.321], [9.907, 6.98, 12.39], [12.541, 9.722, 10.281], [0.653, 6.01, 8.024], [9.641, 13.794, 13.31], [9.165, 1.399, 10.699], [0.545, 2.181, 14.501], [8.237, 6.129, 0.929], [4.009, 3.283, 8.291], [5.012, 0.55, 5.119], [14.536, 6.445, 11.659], [7.41, 3.857, 12.749], [2.94, 8.564, 5.584], [10.414, 13.093, 5.755], [6.92, 0.256, 1.125], [1.643, 3.221, 5.205], [10.297, 8.775, 2.965], [3.971, 10.733, 12.763], [8.308, 2.457, 6.671], [2.264, 10.027, 1.482], [1.869, 11.815, 9.183], [5.352, 11.9, 6.788], [1.916, 13.563, 0.37], [5.134, 13.57, 2.129], [5.259, 3.759, 14.626], [12.533, 9.124, 6.143], [2.529, 12.318, 4.207], [13.327, 11.878, 3.296], [9.314, 3.112, 2.134], [6.888, 13.879, 12.992]]}}, "structure_relaxed_by_dft": {"cubic_cell_side_angstrom": 15.228, "positions_angstrom": {"Ga": [[10.76, 2.67, 5.894], [13.004, 1.387, 2.692], [4.276, 6.327, 5.99], [13.555, 12.195, 9.312], [9.445, 12.107, 0.125], [2.138, 7.971, 3.062], [1.111, 0.639, 1.346], [1.942, 9.223, 11.985]], "Si": [[0.752, 4.878, 10.225], [9.022, 0.655, 8.38], [13.315, 1.091, 13.928], [4.745, 1.42, 0.011], [11.174, 4.669, 2.744], [6.823, 11.771, 1.972], [8.87, 6.861, 10.049], [2.51, 4.935, 6.856], [7.984, 9.032, 9.646], [7.045, 0.094, 10.988], [12.202, 9.939, 1.963], [11.104, 14.902, 7.821], [0.448, 8.843, 0.202], [1.634, 6.892, 12.564], [10.6, 6.648, 1.556], [3.813, 13.839, 5.928], [7.768, 6.119, 13.589], [11.317, 9.095, 8.274], [12.616, 11.677, 5.707], [3.236, 1.765, 6.493], [13.813, 8.297, 1.511], [5.858, 9.285, 11.843], [4.289, 10.746, 4.85]], "Te": [[12.018, 3.058, 13.111], [7.036, 5.135, 9.701], [12.335, 14.975, 0.629], [3.029, 5.215, 11.294], [11.219, 5.17, 5.221], [7.313, 14.049, 8.812], [9.024, 12.755, 2.638], [13.153, 14.104, 12.469], [14.511, 12.713, 6.938], [9.089, 10.184, 7.742], [11.691, 10.84, 14.884], [10.551, 1.091, 3.739], [3.631, 0.079, 13.333], [4.358, 12.668, 10.757], [5.9, 9.765, 3.222], [5.525, 7.401, 13.482], [13.326, 3.786, 1.802], [12.734, 1.475, 7.163], [3.229, 2.066, 1.898], [7.85, 5.527, 4.829], [0.196, 2.415, 10.332], [12.456, 6.879, 15.097], [0.274, 13.146, 10.85], [11.434, 13.636, 9.958], [14.392, 12.902, 15.022], [1.317, 6.423, 15.045], [14.874, 7.168, 3.485], [4.925, 1.433, 11.128], [2.241, 14.947, 7.586], [1.741, 9.182, 9.385], [15.132, 0.256, 3.638], [10.995, 6.593, 8.703], [6.71, 6.766, 7.113], [8.09, 10.415, 11.764], [12.676, 2.586, 10.401], [7.364, 10.512, 15.113], [5.183, 4.833, 3.961], [3.715, 6.167, 1.92], [15.091, 10.164, 13.339], [5.463, 8.926, 9.352], [9.844, 6.798, 12.384], [12.715, 9.853, 10.197], [0.544, 6.056, 7.986], [9.592, 13.781, 13.357], [9.179, 1.457, 10.807], [0.283, 2.059, 14.543], [8.196, 6.012, 0.861], [3.937, 3.407, 8.285], [5.073, 0.652, 5.161], [14.531, 6.352, 11.652], [7.136, 3.819, 12.662], [2.95, 8.649, 5.557], [10.554, 13.166, 6.043], [6.824, 0.426, 1.088], [1.589, 3.23, 5.213], [10.22, 8.712, 2.952], [4.011, 10.832, 12.797], [8.346, 2.478, 6.84], [2.207, 10.055, 1.481], [2.201, 11.861, 9.026], [5.441, 12.025, 6.679], [1.895, 13.595, 0.217], [5.108, 13.679, 2.05], [5.018, 3.827, 14.554], [12.531, 9.179, 6.069], [2.5, 12.439, 4.228], [13.135, 11.941, 3.227], [9.252, 3.089, 2.197], [6.838, 13.886, 13.04]]}}, "run_times": ["melt and quench on a learned NEP in LAMMPS, and an anneal on PET-MAD-S 1.6, 6 runs (100 atoms): 1,196 to 1,543 s each on 4 vCPUs (AMD EPYC).", "r²SCAN+rVV10 relaxation in VASP, 6 runs (100 atoms): 792 to 2,487 s each on 16 vCPUs (AMD EPYC, Intel Xeon).", "r²SCAN response to a field in VASP, 3 runs (100 atoms): 2,881 to 4,164 s each on 16 vCPUs (AMD EPYC).", "r²SCAN+rVV10 force constants in VASP, 3 runs (100 atoms): 898 to 2,870 s each on 16 vCPUs (AMD EPYC, Intel Xeon).", "r²SCAN+rVV10 elastic constants in VASP, 6 runs (100 atoms): 800 to 1,750 s each on 16 vCPUs (AMD EPYC, Intel Xeon).", "HSE06 levels in VASP, 4 runs (100 atoms): 238 to 302 s each on 16 vCPUs (AMD EPYC).", "r²SCAN optical spectrum in VASP, 4 runs (100 atoms): 557 to 1,440 s each on 16 vCPUs (AMD EPYC).", "r²SCAN response to a field in VASP, with no result: 167 s on 16 vCPUs (AMD EPYC)."]}